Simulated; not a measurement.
{"formula": "VS", "space_group": "P-6m2", "property": "band gap", "method": {"name": "HSE06, without phonons or spin–orbit coupling", "program": "dft", "known_error": "In our tests HSE06 left no gap in two magnets that are measured to have one of about 1 eV or more."}, "notes": ["The calculation keeps the crystal's symmetry, so it could miss a gap that needs orbitals or charges to order, or atoms to pair.", "The remaining notes are on the crystal's structure and ground state.", "Without a U, r²SCAN can turn an insulating sulfide or selenide with moments into a metal, as r²SCAN did GaV₄S₈ in our tests, though most such metals had no gap in HSE06 either."], "caution": "Some of these results are doubtful; see the notes after them.", "values": {"band_gap_eV": 0.0, "sizes_of_the_largest_moments_within_atomic_spheres_μB": {"V": 1.91}}, "structure": {"cell": {"a": 3.154, "c": 3.081}, "sites": [["V", "1a", 0, 0, 0], ["S", "1d", "1/3", "2/3", 0.5]], "relaxed_in": "r²SCAN", "starting_structure": "a calculated one from the Open Quantum Materials Database"}, "ground_state": {"method": "r²SCAN", "program": "dft", "energy_above_hull_meV_per_atom": 312, "band_gap_eV": 0.0, "magnetic_order": "antiferromagnetic"}, "notes_on_the_results": {"notes": ["The moments change markedly in HSE06: one on V is 1.91 μB, against 0.61 μB in r²SCAN.", "The remaining notes are on the crystal's structure and ground state.", "The crystal lies 312 meV per atom above another structure of this formula, one from the Materials Project in space group P6_3/mmc.", "Another structure of this formula, one from the Materials Project in space group Cmcm, lies 312 meV per atom below the crystal.", "DFT often gives a metal weak moments that the real one lacks, so this one's may not be real.", "In its magnetic order, a distortion strains the crystal by up to 0.6%, which is averaged out in the structure that is given."]}, "run_times": {"this_property": ["HSE06 single point with band energies (4 atoms, 405 k-points, bands at 11 k-points, spin-polarised): 42 s on 16 vCPUs (AMD EPYC).", "PBEsol+U single point, 2 runs (4 atoms, 75 k-points, spin-polarised): 5 s each on 4 vCPUs (AMD EPYC).", "PBEsol+U search for the lowest filling of the orbitals (4 atoms, 75 k-points, spin-polarised, light settings): 6 s on 4 vCPUs (AMD EPYC).", "HSE06 single point (4 atoms, 405 k-points, spin-polarised): 12 s on 16 vCPUs (AMD EPYC).", "Together these used 15 vCPU-minutes."]}}